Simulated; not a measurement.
{"formula": "Y5AgZn4", "space_group": "P4/mmm", "property": "relaxed structure and formation energy", "method": {"name": "r²SCAN", "program": "dft", "known_error": "On alloys and other crystals with few anions or none in our tests, it missed measured formation enthalpies by 0.05 eV per atom and volumes by 1.5% on average. Its competing phases and elements may have used any of our builds. Put on one zero, their energies agreed within 0.13 meV per atom in nine of ten, but about one magnetic run in fifty ended in another state."}, "notes": ["A learned potential took the relaxation's first steps, and DFT finished it. No distortion of lower symmetry was looked for, except any that an order of spins or orbitals brings, so the crystal may be unstable against one.", "The hull is built from a list of measured and predicted phases of these elements, in the same method. Most of those were relaxed by a learned potential and then loosely by DFT, which in a few left the potential's cell as it was.", "In our tests the cohesive energies of 22 transition metals missed by 0.4 eV per atom on average, and a compound carries its elements' errors in proportion.", "The states at the Fermi level are averaged over about 0.1 eV.", "A label such as Y1 counts that element's sites, in the structure's order.", "The formation energy is relative to hcp Y (ferromagnetic in r²SCAN, unlike the real metal; the moments lower that metal by about 40 meV per Y atom), fcc Ag and hcp Zn.", "Our list of phases has no other structure of this formula, so none was compared."], "structure": {"cell": {"a": 3.572, "c": 17.92}, "sites": [["Y", "1a", 0, 0, 0], ["Y", "2g", 0, 0, 0.1986], ["Y", "2g", 0, 0, 0.3963], ["Ag", "1d", 0.5, 0.5, 0.5], ["Zn", "2h", 0.5, 0.5, 0.1002], ["Zn", "2h", 0.5, 0.5, 0.2967]], "relaxed_in": "r²SCAN", "before_relaxation": {"source": "a calculated one from the Alexandria database", "space_group": "P4/mmm", "cell": {"a": 3.596, "c": 17.928}, "sites": [["Y", "1a", 0, 0, 0], ["Y", "2g", 0, 0, 0.1982], ["Y", "2g", 0, 0, 0.3956], ["Ag", "1d", 0.5, 0.5, 0.5], ["Zn", "2h", 0.5, 0.5, 0.0995], ["Zn", "2h", 0.5, 0.5, 0.296]]}}, "values": {"formation_energy_eV_per_atom": -0.375, "energy_above_hull_meV_per_atom": 0, "cohesive_energy_eV_per_atom": 3.31, "band_gap_eV": 0.0, "states_at_fermi_level_per_eV_per_atom": 0.87, "unenhanced_sommerfeld_coefficient_mJ_per_K2_per_mol_of_atoms": 2.06, "density_g_per_cm3": 5.91, "volume_Å3_per_atom": 22.86, "magnetic_order": "none", "dimensions_of_bonding": 3, "is_polar": false, "nearest_neighbours_Å": {"Y–Zn": 3.08, "Y–Ag": 3.14}, "neighbours": {"Y1": "8 Zn at 3.10 Å and 6 Y (2 at 3.56 and 4 at 3.57 Å)", "Y2": "8 Zn at 3.08 Å and 6 Y (1 at 3.54, 1 at 3.56 and 4 at 3.57 Å)", "Y3": "4 Zn at 3.09 Å, 4 Ag at 3.14 Å and 5 Y (1 at 3.54 and 4 at 3.57 Å)", "Ag": "8 Y at 3.14 Å and 4 Ag at 3.57 Å", "Zn1": "8 Y (4 at 3.08 and 4 at 3.10 Å)", "Zn2": "8 Y (4 at 3.08 and 4 at 3.09 Å)"}, "shortest_distances_of_other_pairs_Å": {"Zn–Zn": 3.52, "Ag–Zn": 3.64}, "lowest_mixture_of_other_formulas": [{"formula": "Y3AgZn2", "space_group": "P4/mmm", "share_of_atoms": 0.6, "formation_energy_eV_per_atom": -0.369, "structure_is_from": "OQMD"}, {"formula": "YZn", "space_group": "Pm-3m", "share_of_atoms": 0.4, "formation_energy_eV_per_atom": -0.385, "structure_is_from": "the Materials Project"}], "energy_above_that_mixture_meV_per_atom": 0}, "notes_on_the_results": {"notes": ["The relaxed crystal is itself among the listed phases, one from Alexandria.", "No lower state came from starting with parallel or opposed spins."]}, "run_times": {"relaxation_and_ground_state": ["The learned potential PET-MAD, first guess at the structure, which DFT may not use (10 atoms): 11 s on 4 vCPUs (AMD EPYC).", "r²SCAN single point, 13 runs (10 atoms): from 12 s (196 k-points, light settings) to 49 s (144 k-points, spin-polarised, light settings) on 4 vCPUs (AMD EPYC), summing to 5.8 min.", "r²SCAN single point, 6 runs (20 atoms, spin-polarised, light settings): from 10 s (81 k-points) to 18 s (72 k-points) on 16 vCPUs (AMD EPYC), summing to 79 s.", "r²SCAN relaxation (10 atoms, 256 k-points, 4 steps): 11 s on 16 vCPUs (AMD EPYC).", "r²SCAN single point with band energies (10 atoms, 256 k-points, bands at 124 k-points): 8 s on 16 vCPUs (AMD EPYC).", "Together these used 50 vCPU-minutes."]}}